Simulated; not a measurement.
{"formula": "Sr2LaBiO6", "space_group": "C2/m", "property": "effective masses", "method": {"name": "r²SCAN without spin–orbit coupling or phonons, as the bare bands' conductivity masses, averaged over each edge's carriers at 300 K", "program": "The DFT code and BoltzTraP2 26.3.1", "known_error": "In our tests against HSE06 with spin–orbit coupling, r²SCAN's mean masses were 8% off for the electrons of 12 semiconductors and 13% off for the holes of nine, which were mostly too light."}, "notes": ["A carrier's mass is the harmonic mean over directions.", "The distance to the next band is the least at one k-point, among the states within 0.1 eV of the edge.", "Coordinates of k are in the reciprocal axes of the conventional cell.", "The remaining notes are on the crystal's structure and ground state.", "The gap in r²SCAN is typically 20 to 30% too narrow, by our tests."], "caution": "The crystal's structure or ground state is in some doubt; see the notes after the results.", "structure": {"cell": {"a": 10.412, "b": 6.103, "c": 6.107, "beta": 124.15}, "sites": [["Sr", "4i", 0.246, 0, 0.7223], ["La", "2a", 0, 0, 0], ["Bi", "2d", 0, 0.5, 0.5], ["O", "4i", 0.2699, 0, 0.1567], ["O", "8j", 0.0656, 0.2598, 0.3337]], "relaxed_in": "r²SCAN", "starting_structure": "a guess, made by putting other elements into a known structure and scaling its cell"}, "values": {"electron_mass_mₑ": 0.55, "electron_masses_by_direction_mₑ": {"at 15° from a": 0.49, "along b": 0.56, "at 15° from the normal to the ab plane": 0.6}, "electron_density_of_states_mass_mₑ": 0.53, "effective_density_of_conduction_states_at_300_K_per_cm3": 9.8e+18, "conduction_bottom_at": "zone-boundary point k = (1, 0, 0)", "distance_to_the_next_conduction_band_eV": 3.47, "hole_mass_mₑ": 1.9, "hole_masses_by_direction_mₑ": {"at 10° from the normal to the ab plane": 1.4, "along b": 1.8, "at 10° from a": 3.5}, "hole_density_of_states_mass_mₑ": 2.1, "effective_density_of_valence_states_at_300_K_per_cm3": 7.7e+19, "valence_top_at": "zone-boundary point k = (0, 0, 0.5)", "distance_to_the_next_valence_band_eV": 0.05}, "ground_state": {"method": "r²SCAN", "program": "dft", "energy_above_hull_meV_per_atom": 21, "magnetic_order": "none"}, "notes_on_the_results": {"notes": ["The remaining notes are on the crystal's structure and ground state.", "The crystal lies 21 meV per atom above another structure of this formula, one from the Materials Project in space group P2_1/c."]}, "run_times": {"this_property": ["r²SCAN single point with band energies (10 atoms, 60 k-points, bands at 100 k-points): 13 s on 4 vCPUs (Intel Xeon).", "r²SCAN single point with band energies, 4 runs (10 atoms, 60 k-points): from 8 s (bands at 264 k-points) to 15 s (bands at 292 k-points) on 16 vCPUs (AMD EPYC), summing to 45 s.", "BoltzTraP2, band interpolation and Boltzmann transport (10 atoms, 5 bands, 616 irreducible k-points): 8 s on 4 vCPUs (Intel Xeon).", "Together these used 13 vCPU-minutes."]}}